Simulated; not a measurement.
{"formula": "Ba2Pd4InBi3", "space_group": "P-4m2", "property": "plasma frequency and Fermi velocity", "method": {"name": "r²SCAN+rVV10", "program": "The DFT code and BoltzTraP2 26.3.1", "known_error": "In our tests on 28 metals, its plasma frequencies missed the measured ones by 13% in the median and were mostly too high, most of all in the magnets Fe and FeSn, at 1.7 and 2.6 times the measured."}, "notes": ["BoltzTraP2 interpolated the bands from 544 irreducible k-points. The sums over the Fermi surface are at 300 K, without spin–orbit coupling. The plasma frequency is Drude's, unscreened. All electrons are taken to have one mean free path λ, which isn't calculated. Correlations that make electrons heavier are left out."], "structure": {"cell": {"a": 4.824, "c": 10.955}, "sites": [["Ba", "2g", 0, 0.5, 0.2423], ["Pd", "1a", 0, 0, 0], ["Pd", "1b", 0.5, 0.5, 0], ["Pd", "2g", 0, 0.5, 0.6243], ["In", "1c", 0.5, 0.5, 0.5], ["Bi", "1d", 0, 0, 0.5], ["Bi", "2g", 0, 0.5, 0.8756]], "relaxed_in": "r²SCAN+rVV10", "starting_structure": "a calculated one from the Alexandria database"}, "values": {"plasma_frequency_eV": 3.95, "rms_fermi_velocity_1e5_m_per_s": 5.23, "resistivity_times_mean_free_path_1e-16_ohm_m2": 17.4, "lowest_plasma_frequency_eV": 2.4, "highest_plasma_frequency_eV": 4.53, "resistivity_times_mean_free_path_along_best_axis_1e-16_ohm_m2": 13.4, "resistivity_times_mean_free_path_along_worst_axis_1e-16_ohm_m2": 42.1}, "ground_state": {"method": "r²SCAN+rVV10", "program": "dft", "energy_above_hull_meV_per_atom": 47, "magnetic_order": "none"}, "notes_on_the_results": {"notes": ["The plasma frequency is 4.53 eV in the ab plane and 2.40 along c, with a root mean square of 3.95. On their own k-mesh, these sums have 0.56 states per eV and atom at the Fermi level.", "The resistivity times λ is 13.4 × 10⁻¹⁶ Ω m² in the ab plane and 42.1 along c, with a harmonic mean of 17.4."]}, "run_times": {"this_property": ["r²SCAN+rVV10 single point with band energies, 7 runs (10 atoms, 192 k-points): from 12 s (bands at 40 k-points) to 45 s (bands at 320 k-points) on 16 vCPUs (AMD EPYC), summing to 3.3 min.", "BoltzTraP2, band interpolation and Boltzmann transport, 4 runs (10 atoms): from 4 s (6 bands, 92 irreducible k-points) to 6 s (7 bands, 544 irreducible k-points) on 4 vCPUs (AMD EPYC), summing to 21 s.", "Together these used 55 vCPU-minutes."]}}